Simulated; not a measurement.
{"formula": "VMn2Co", "space_group": "P4/mmm", "property": "Bader charges", "method": {"name": "r²SCAN, with Bader's analysis of the density", "program": "our DFT code", "known_error": "In our tests on over 100 crystals, our DFT code's and VASP's mean charges of an element differed by 0.01 e in the median, and by about 0.3 e at most, in perchlorates, where our DFT code's match a calculation with all the electrons."}, "notes": ["A Bader charge is not an oxidation state: in a salt it's usually smaller, and in an alloy it also counts how the atoms share the space.", "Our own script averages the atoms' charges, and gives any maximum of the density on a bond between two like atoms of a non-metal or metalloid to those atoms.", "Electrons between the atoms, as in an electride, count as an atom's unless the density has a maximum there.", "The remaining notes are on the crystal's structure and ground state.", "r²SCAN puts the magnetic metals Cr, Fe and Co too low in energy beside many of their compounds, so one that has been made can seem unstable, most of all where that element is among its competing phases.", "r²SCAN can give a metal moments that are too large, or that the real one lacks, and can choose the wrong order."], "values": {"mean_charges_e": {"V": 0.59, "Mn": -0.04, "Co": -0.52}, "mean_basin_volumes_Å3": {"V": 11.4, "Mn": 12.7, "Co": 13.2}}, "structure": {"cell": {"a": 2.94, "c": 5.779}, "sites": [["V", "1a", 0, 0, 0], ["Mn", "2h", 0.5, 0.5, 0.2606], ["Co", "1b", 0, 0, 0.5]], "relaxed_in": "r²SCAN", "starting_structure": "a calculated one from the Alexandria database"}, "ground_state": {"method": "r²SCAN", "program": "our DFT code", "energy_above_hull_meV_per_atom": 53, "magnetic_order": "ferrimagnetic"}, "notes_on_the_results": {"notes": ["The remaining notes are on the crystal's structure and ground state.", "Another structure of this formula, one built by analogy with a form of CrMn₂Co, in space group Fm-3m, lies 24 meV per atom below the crystal."]}, "run_times": {"this_property": ["Our DFT code, r²SCAN single point with Bader charges (4 atoms, 4,096 k-points, spin-polarised): 2.5 min on 4 vCPUs (Intel Xeon)."]}}